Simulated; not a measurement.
{"formula": "FeNb2O6", "space_group": "Pbcn", "property": "surface energy and band edges", "of": {"face": "(1 1 0)", "termination": "O, with O at 0.50 Å and FeNb at 0.68 Å beneath it as cut"}, "method": {"name": "r²SCAN+U (U = 2.5 eV on Fe) on a slab", "program": "dft"}, "notes": ["Those differ slightly, which adds to the error of any difference between the runs, and can by itself fail a check.", "The cut breaks 10.3 Fe–O (2.14 Å) and 5.1 Nb–O (1.95 Å) bonds per nm², for the two new faces together.", "In the slab, the orbitals that have a U started from the crystal's own filling. The free atoms were slightly shaken. The outer ions' other fillings weren't searched, and one may lie lower.", "The slab is bare and stoichiometric. A learned potential (PET-OMat) chose its cut and starting positions, from which r²SCAN+U relaxed it.", "The remaining notes are on the crystal's structure and ground state.", "In our tests on oxides, the gap in r²SCAN with a U missed measured ones by 0.5 eV on average, and was about as often too wide as too narrow.", "r²SCAN+U can choose the wrong magnetic order, or give one to a crystal that really has none."], "caution": "Some of these results are doubtful; see the notes after them.", "values": {"surface_energy_J_per_m2": null, "ionisation_energy_eV": null, "electron_affinity_eV": null}, "structure": {"cell": {"a": 14.284, "b": 5.765, "c": 5.051}, "sites": [["Fe", "4c", 0, 0.168, 0.25], ["Nb", "8d", 0.1607, 0.3171, 0.7453], ["O", "8d", 0.0807, 0.1155, 0.8985], ["O", "8d", 0.0966, 0.3987, 0.4234], ["O", "8d", 0.2444, 0.3736, 0.0724]], "relaxed_in": "r²SCAN+U (U = 2.5 eV on Fe)", "starting_structure": "a measured one from the Crystallography Open Database", "slab": {"atoms": 72, "thickness_A": 10.7, "surface_cell": {"a": 5.05, "b": 15.4, "gamma": 90.0}}}, "ground_state": {"method": "r²SCAN+U", "program": "dft", "energy_above_hull_meV_per_atom": 0, "magnetic_order": "antiferromagnetic", "kind_of_order_is_decided_in_this_method": false}, "notes_on_the_results": {"notes": ["The slab, or the cell that it's set against, may not have kept the crystal's state of spins and orbitals. So its figures are unreliable, and none is given as a value.", "The remaining notes are on the crystal's structure and ground state.", "The magnetic order is undecided, since the lowest states are too close to rank with confidence.", "The gap depends on the order: in r²SCAN+U and on the same k-points, another state, with a net moment of 4.0 μB per formula unit, has a gap that is 0.11 eV narrower."], "on_the_method": {"known_error": "None applies, since it gives no value."}}, "run_times": {"this_property": ["The learned potential PET-OMat, first guess at the structure, which DFT may not use (36 atoms): 11 s on 4 vCPUs (AMD EPYC).", "The learned potential PET-OMat, screening and relaxations of candidate slabs, 4 runs: from 2.5 min (at most 96 atoms, 1 face) to 12 min (at most 200 atoms, 11 faces) on 16 vCPUs (Intel Xeon), summing to 22 min.", "r²SCAN+U relaxation in a fixed cell, 6 runs (spin-polarised): from 1.7 min (36 atoms, 40 k-points, 7 steps) to 13 min (72 atoms, 8 k-points, cell with vacuum, 9 steps) on 16 vCPUs, summing to 30 min.", "r²SCAN+U single point, 6 runs (spin-polarised): from 12 s (36 atoms, 40 k-points) to 40 s (72 atoms, 8 k-points, cell with vacuum) on 16 vCPUs, summing to 2.5 min.", "r²SCAN+U single point with band energies (36 atoms, 18 k-points, bands at 1 k-point, spin-polarised): 11 s on 16 vCPUs (AMD EPYC).", "HSE06 single point with band energies (36 atoms, 18 k-points, bands at 2 k-points, spin-polarised): 2.2 min on 16 vCPUs (AMD EPYC).", "PBEsol+U single point (36 atoms, 9 k-points, spin-polarised): 7 s on 16 vCPUs (Intel Xeon).", "PBEsol+U single point (36 atoms, 9 k-points, spin-polarised): 9 s on 4 vCPUs (AMD EPYC 9R05).", "PBEsol+U search for the lowest filling of the orbitals (36 atoms, 9 k-points, spin-polarised, light settings): 3.8 min on 4 vCPUs (Intel Xeon 6975P-C).", "HSE06 single point with band energies (36 atoms, 18 k-points, bands at 2 k-points, spin-polarised): 10 min on 16 vCPUs (AMD EPYC).", "Together these used 18 vCPU-hours.", "These runs were for 3 cuts of its faces together."]}}